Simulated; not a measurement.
{"formula": "Fe4OF7", "space_group": "P2_1", "property": "band gap", "method": {"name": "HSE06, without phonons or spin–orbit coupling", "program": "dft", "known_error": "In our tests on 44 magnetic insulators of 3d metals, HSE06 missed the measured gap, mostly an edge of absorption, by 0.7 eV on average, and was usually too wide."}, "notes": ["Whether the gap is direct is judged in the zone of the magnetic cell, which is twice as large as the crystal's primitive cell and folds its bands.", "The remaining notes are on the crystal's structure and ground state.", "r²SCAN+U can choose the wrong magnetic order, or give one to a crystal that really has none."], "structure": {"cell": {"a": 5.709, "b": 4.702, "c": 10.786, "beta": 99.1}, "sites": [["Fe", "2a", 0.016, 0, 0.2552], ["Fe", "2a", 0.243, 0.4733, 0.4901], ["Fe", "2a", 0.2463, 0.9895, 0.9936], ["Fe", "2a", 0.4806, 0.4653, 0.2546], ["O", "2a", 0.2409, 0.2925, 0.3171], ["F", "2a", 0.0304, 0.7932, 0.4282], ["F", "2a", 0.0371, 0.6678, 0.9304], ["F", "2a", 0.2348, 0.1844, 0.8157], ["F", "2a", 0.2711, 0.6955, 0.6735], ["F", "2a", 0.2839, 0.78, 0.1695], ["F", "2a", 0.4657, 0.1933, 0.5855], ["F", "2a", 0.468, 0.2911, 0.0804]], "relaxed_in": "r²SCAN+U (U = 2.5 eV on Fe)", "starting_structure": "a calculated one from the Alexandria database"}, "values": {"band_gap_eV": 1.93, "gap_type": "direct", "least_direct_gap_eV": 1.93, "sizes_of_the_largest_moments_within_atomic_spheres_μB": {"Fe": 3.85, "O": 0.18}}, "ground_state": {"method": "r²SCAN+U", "program": "dft", "energy_above_hull_meV_per_atom": 35, "band_gap_eV": 1.31, "magnetic_order": "antiferromagnetic"}, "run_times": {"this_property": ["HSE06 single point with band energies (48 atoms, 18 k-points, bands at 8 k-points, spin-polarised): 5.5 min on 32 vCPUs (Intel Xeon)."]}}